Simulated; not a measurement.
{"formula": "Rb3Tl3HgCl8", "space_group": "R-3m", "property": "band gap", "method": {"name": "HSE06, without phonons or spin–orbit coupling, but for the values that name the coupling", "program": "dft", "known_error": "In our tests on 150 semiconductors to which it gave 1 to 4 eV, HSE06 missed the measured gap by 0.3 eV on average, and was up to about 1 eV too narrow in ionic ones."}, "notes": ["The change that spin–orbit coupling makes to the gap is from HSE06 made self-consistent with it.", "In our tests on five halides of Tl or Pb, HSE06's gap with the coupling was 0.4 to 1.0 eV narrower than the measured one.", "Coordinates of k are in the reciprocal axes of the conventional cell."], "values": {"band_gap_eV": 3.8, "gap_type": "indirect", "valence_top_at": "zone-boundary point k = (0, 0, 1.5)", "conduction_bottom_at": "Γ", "least_direct_gap_eV": 4.0, "least_direct_gap_at": "zone-boundary point k = (0, 0, 1.5)", "band_gap_with_spin_orbit_eV": 3.8, "least_direct_gap_with_spin_orbit_eV": 3.99}, "structure": {"cell": {"a": 9.086, "c": 21.875}, "sites": [["Rb", "9d", 0.5, 0, 0.5], ["Tl", "9e", 0.5, 0, 0], ["Hg", "3b", 0, 0, 0.5], ["Cl", "6c", 0, 0, 0.2513], ["Cl", "18h", 0.1404, 0.8596, 0.572]], "relaxed_in": "r²SCAN+rVV10", "starting_structure": "a calculated one from the Alexandria database"}, "ground_state": {"method": "r²SCAN+rVV10", "program": "dft", "energy_above_hull_meV_per_atom": 54, "band_gap_eV": 3.06, "band_gap_with_spin_orbit_eV": 3.05, "magnetic_order": "none"}, "run_times": {"this_property": ["HSE06 single point with band energies (15 atoms, 16 k-points, bands at 2 k-points): 40 s on 16 vCPUs (Intel Xeon).", "HSE06 single point (15 atoms, 2×2×2 k-mesh): 14 s on 16 vCPUs (AMD EPYC).", "HSE06+SOC single point (15 atoms, 2×2×2 k-mesh): 40 s on 16 vCPUs (Intel Xeon).", "Together these used 25 vCPU-minutes."]}}